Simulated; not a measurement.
{"formula": "Li2CaIn", "space_group": "Fm-3m", "property": "relaxed structure and formation energy", "method": {"name": "r²SCAN", "program": "dft", "known_error": "On alloys and other crystals with few anions or none in our tests, it missed measured formation enthalpies by 0.05 eV per atom and volumes by 1.5% on average. Its competing phases and elements may have used any of our builds. Put on one zero, their energies agreed within 0.13 meV per atom in nine of ten, but about one magnetic run in fifty ended in another state."}, "notes": ["A learned potential took the relaxation's first steps, and DFT finished it. No distortion of lower symmetry was looked for, except any that an order of spins or orbitals brings, so the crystal may be unstable against one.", "The hull is built from a list of measured and predicted phases of these elements, in the same method. Most of those were relaxed by a learned potential and then loosely by DFT, which in a few left the potential's cell as it was.", "The states at the Fermi level are averaged over about 0.1 eV.", "The formation energy is relative to bcc Li, fcc Ca and tetragonal In.", "Our list of phases has no other structure of this formula, so none was compared.", "The relaxed crystal is itself among the listed phases, one from the Materials Project."], "values": {"formation_energy_eV_per_atom": -0.349, "energy_above_hull_meV_per_atom": 0, "cohesive_energy_eV_per_atom": 2.26, "band_gap_eV": 0.0, "states_at_fermi_level_per_eV_per_atom": 0.65, "unenhanced_sommerfeld_coefficient_mJ_per_K2_per_mol_of_atoms": 1.54, "density_g_per_cm3": 3.18, "volume_Å3_per_atom": 22.06, "magnetic_order": "none", "dimensions_of_bonding": 3, "is_polar": false, "nearest_neighbours_Å": {"Li–Ca": 3.06, "Li–In": 3.06}, "neighbours": {"Li": "4 Ca at 3.06 Å and 4 In at 3.06 Å", "Ca": "8 Li at 3.06 Å and 6 In at 3.53 Å", "In": "8 Li at 3.06 Å and 6 Ca at 3.53 Å"}, "shortest_distances_of_other_pairs_Å": {"Li–Li": 3.53}, "lowest_mixture_of_other_formulas": [{"formula": "Li13In3", "space_group": "Fd-3m", "share_of_atoms": 0.5, "formation_energy_eV_per_atom": -0.245, "structure_is_from": "the Materials Project"}, {"formula": "LiCa2In", "space_group": "Fm-3m", "share_of_atoms": 0.375, "formation_energy_eV_per_atom": -0.389, "structure_is_from": "the Materials Project"}, {"formula": "CaIn", "space_group": "I4/mmm", "share_of_atoms": 0.125, "formation_energy_eV_per_atom": -0.586, "structure_is_from": "the Materials Project"}], "energy_above_that_mixture_meV_per_atom": -8}, "structure": {"cell": {"a": 7.067}, "sites": [["Li", "8c", 0.25, 0.25, 0.25], ["Ca", "4a", 0, 0, 0], ["In", "4b", 0.5, 0.5, 0.5]], "relaxed_in": "r²SCAN", "before_relaxation": {"source": "a calculated one from the Materials Project", "space_group": "Fm-3m", "cell": {"a": 7.058}, "sites": [["Li", "8c", 0.25, 0.25, 0.25], ["Ca", "4a", 0, 0, 0], ["In", "4b", 0.5, 0.5, 0.5]]}}, "notes_on_the_results": {"notes": ["No lower state came from starting with parallel or opposed spins."]}, "run_times": {"relaxation_and_ground_state": ["The learned potential PET-MAD, first guess at the structure, which DFT may not use (4 atoms): 7 s on 4 vCPUs (AMD EPYC).", "r²SCAN single point, 8 runs: from 2 s (4 atoms, 7×7×7 k-mesh, spin-polarised, light settings) to 9 s (8 atoms, 256 k-points, spin-polarised, light settings) on 4 vCPUs, summing to 32 s.", "r²SCAN relaxation, 2 runs (4 atoms, 4 steps): 3 s (432 k-points) and 5 s (13×13×13 k-mesh) on 4 vCPUs (AMD EPYC).", "r²SCAN single point with band energies (4 atoms, 8×8×8 k-mesh, bands at 96 k-points): 9 s on 4 vCPUs (Intel Xeon).", "Together these used 3.7 vCPU-minutes."]}}